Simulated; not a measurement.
{"material": "amorphous Si₀.₆Zr₀.₄O₁.₂₂N₀.₅₂ on 4H-SiC", "family": "amorphous insulators on GaN and silicon carbide", "design": {"channel": "4H-SiC", "host": "Si", "guest": "Zr", "share": 0.4, "nitrogen": 0.3}, "what": "one cell of amorphous Si₀.₆Zr₀.₄O₁.₂₂N₀.₅₂", "formula": "Zr17N22O51Si25", "method": "Quenched from the melt with the learned potential PET-MAD, which also gave the vibrations, and relaxed with its cell in r²SCAN (our DFT code). The gap with vibrations is from one snapshot, so its difference from the gap at rest is noisy. A gap is at Γ. It passes over one filled level for every 20 anions, and up to as many empty ones that are spread over fewer than ten atoms. The optical permittivity is from r²SCAN in VASP.", "check_against_measurements": {"summary": "Barriers for holes were compared with 18 photoemission values from three groups, mostly of simple oxides on GaN. A change of insulator within one group's values was 0.63 eV off, against 1.03 eV for predicting no change, but among the metal oxides alone it was hardly better than predicting no change. Barriers for electrons failed the same check (1.6 eV off, no better than no change), and oxynitrides, the interface's own dipole and the other properties are unchecked.", "properties": {"barrier for holes": {"bar": "missed, with an error in a change of 0.63 eV, where 0.5 was allowed and predicting no change gives 1.03", "least_change_taken_as_resolved": "0.65 eV"}}, "failed": {"barrier for electrons": "an error in a change of 1.63 eV, against a bar of 0.50 and 1.60 for predicting no change"}}, "caveats": ["The hybrid's gaps of these glasses can miss those of real films by about 2 eV either way. Silica's is 9.9 eV against a measured 8.9 (Afanas'ev and Stesmans, 2000), and MgO's barriers on GaN are 2.3 eV for holes and 0.1 for electrons, against a measured 1.2 and 2.8 (Supardan and colleagues, 2019)."], "caution": "Some of these results are doubtful; see the notes after them.", "quench_ps": 14.1, "partly_crystallised": false, "density_g_cm3": 3.432, "optical_permittivity_zz": 3.477, "gap_ev": {"r2scan": 3.655, "hse06": 4.568, "dielectric_dependent_pbe0": 5.636, "dielectric_dependent_pbe0_with_vibrations": 5.07}, "cations": {"Si": {"anions_around": 4.0, "median_bond_angstrom": 1.664}, "Zr": {"anions_around": 5.765, "median_bond_angstrom": 2.148}}, "largest_force_left_ev_angstrom": 0.034, "structure_from_learned_potential": {"lattice_angstrom": [[11.703, 0.0, 0.0], [0.0, 11.703, 0.0], [0.0, 0.0, 11.703]], "sites_fractional": [["N", 0.343, 0.3445, 0.3494], ["O", 0.0201, 0.5598, 0.764], ["O", 0.7358, 0.7449, 0.4921], ["N", 0.108, 0.2394, 0.5539], ["Si", 0.1534, 0.7937, 0.1963], ["Si", 0.8306, 0.0346, 0.4896], ["Si", 0.842, 0.7972, 0.5698], ["Si", 0.0254, 0.666, 0.6753], ["N", 0.0444, 0.1844, 0.3014], ["O", 0.4129, 0.6233, 0.4828], ["O", 0.6586, 0.0102, 0.7736], ["Si", 0.3475, 0.913, 0.7871], ["O", 0.4544, 0.3102, 0.7705], ["O", 0.8624, 0.9803, 0.8539], ["Si", 0.6804, 0.4634, 0.8782], ["Zr", 0.5698, 0.989, 0.938], ["Si", 0.4315, 0.6092, 0.6197], ["O", 0.2072, 0.5917, 0.8745], ["O", 0.2687, 0.8185, 0.4447], ["Si", 0.9743, 0.2457, 0.1889], ["O", 0.992, 0.575, 0.1243], ["Si", 0.6084, 0.2069, 0.1055], ["O", 0.1938, 0.6692, 0.2451], ["Si", 0.1431, 0.2881, 0.9641], ["O", 0.2085, 0.5205, 0.4003], ["N", 0.104, 0.0183, 0.6792], ["Si", 0.0728, 0.3539, 0.6295], ["O", 0.637, 0.9176, 0.3129], ["O", 0.4655, 0.4668, 0.6048], ["O", 0.5599, 0.4339, 0.95], ["N", 0.1421, 0.0259, 0.1082], ["O", 0.0411, 0.4389, 0.5152], ["O", 0.9958, 0.5755, 0.351], ["Si", 0.9359, 0.5223, 0.237], ["O", 0.2994, 0.7963, 0.8637], ["N", 0.156, 0.7633, 0.0547], ["N", 0.7024, 0.9097, 0.0187], ["O", 0.0639, 0.2504, 0.0797], ["O", 0.9091, 0.9341, 0.0646], ["Si", 0.0779, 0.1005, 0.5666], ["Zr", 0.6863, 0.7122, 0.3316], ["Zr", 0.1475, 0.0389, 0.2832], ["O", 0.2086, 0.453, 0.1721], ["Zr", 0.7703, 0.9679, 0.1787], ["N", 0.6205, 0.5334, 0.3525], ["O", 0.7582, 0.3433, 0.8813], ["O", 0.6927, 0.3045, 0.1497], ["N", 0.4851, 0.8985, 0.817], ["Zr", 0.4819, 0.4653, 0.4119], ["O", 0.3178, 0.0818, 0.2585], ["Zr", 0.2321, 0.9188, 0.0064], ["Si", 0.6723, 0.2423, 0.4752], ["Zr", 0.4251, 0.212, 0.2931], ["O", 0.3866, 0.5431, 0.2792], ["N", 0.8195, 0.8008, 0.2581], ["O", 0.6389, 0.4428, 0.7404], ["O", 0.8778, 0.7635, 0.9135], ["O", 0.8024, 0.5598, 0.2476], ["Zr", 0.339, 0.708, 0.3409], ["Si", 0.2739, 0.4578, 0.2918], ["O", 0.5306, 0.6872, 0.6642], ["Zr", 0.5854, 0.8505, 0.6855], ["O", 0.4874, 0.7731, 0.2811], ["Si", 0.792, 0.0158, 0.7381], ["O", 0.9454, 0.8138, 0.4736], ["O", 0.9444, 0.3502, 0.6825], ["N", 0.1009, 0.4258, 0.9488], ["O", 0.6261, 0.0833, 0.1654], ["Zr", 0.7313, 0.4008, 0.2889], ["O", 0.5783, 0.1756, 0.9683], ["N", 0.7561, 0.5782, 0.8734], ["N", 0.0958, 0.6641, 0.5501], ["Zr", 0.1666, 0.8583, 0.5681], ["Si", 0.5993, 0.9969, 0.4255], ["O", 0.2844, 0.2919, 0.9753], ["O", 0.4893, 0.0612, 0.3706], ["Si", 0.12, 0.486, 0.8244], ["O", 0.4775, 0.2564, 0.1337], ["N", 0.6252, 0.2805, 0.6046], ["O", 0.8217, 0.1474, 0.7146], ["O", 0.2835, 0.8635, 0.2215], ["Si", 0.8051, 0.6936, 0.8139], ["Si", 0.2421, 0.6969, 0.7893], ["Zr", 0.1448, 0.5757, 0.0655], ["Si", 0.5398, 0.3676, 0.6782], ["Si", 0.0864, 0.5601, 0.4544], ["Si", 0.9309, 0.8515, 0.3368], ["N", 0.8135, 0.9408, 0.6061], ["N", 0.7008, 0.0973, 0.4604], ["N", 0.2869, 0.025, 0.8496], ["Zr", 0.9705, 0.2845, 0.4249], ["Si", 0.1475, 0.0555, 0.813], ["O", 0.1662, 0.4074, 0.7178], ["N", 0.0984, 0.1776, 0.8792], ["Zr", 0.0118, 0.0771, 0.0119], ["N", 0.0609, 0.8689, 0.2779], ["N", 0.9263, 0.3741, 0.246], ["O", 0.9372, 0.1203, 0.5187], ["O", 0.0887, 0.957, 0.9017], ["N", 0.7938, 0.3107, 0.4337], ["Si", 0.8343, 0.8855, 0.9561], ["O", 0.7127, 0.7904, 0.7736], ["O", 0.3169, 0.6297, 0.6938], ["O", 0.1246, 0.7543, 0.7367], ["O", 0.3113, 0.8772, 0.6583], ["Zr", 0.4441, 0.94, 0.2287], ["O", 0.8866, 0.1448, 0.1377], ["O", 0.5749, 0.2911, 0.3778], ["Zr", 0.4493, 0.304, 0.9391], ["Zr", 0.7859, 0.3096, 0.7202], ["O", 0.13, 0.0121, 0.4672], ["O", 0.435, 0.9542, 0.0607], ["O", 0.8712, 0.9832, 0.363], ["O", 0.5595, 0.9197, 0.5296], ["N", 0.8884, 0.7123, 0.6799]]}, "structure_after_r2scan": {"lattice_angstrom": [[12.055, 0.113, 0.066], [0.113, 11.706, -0.184], [0.066, -0.184, 11.583]], "sites_fractional": [["N", 0.3442, 0.344, 0.3562], ["O", 0.0271, 0.5615, 0.7679], ["O", 0.7484, 0.7359, 0.5014], ["N", 0.1, 0.2343, 0.546], ["Si", 0.1462, 0.7887, 0.1887], ["Si", 0.826, 0.032, 0.4876], ["Si", 0.8494, 0.7978, 0.5752], ["Si", 0.033, 0.6712, 0.6852], ["N", 0.0334, 0.1816, 0.2986], ["O", 0.4199, 0.6197, 0.4846], ["O", 0.6536, 0.0089, 0.7708], ["Si", 0.3445, 0.9043, 0.7937], ["O", 0.4678, 0.3123, 0.7774], ["O", 0.8484, 0.9905, 0.8561], ["Si", 0.6836, 0.4721, 0.8791], ["Zr", 0.5712, 0.9899, 0.9412], ["Si", 0.4356, 0.6054, 0.6224], ["O", 0.2142, 0.5833, 0.8718], ["O", 0.2639, 0.8284, 0.4329], ["Si", 0.9911, 0.2622, 0.1854], ["O", 0.9937, 0.5682, 0.1294], ["Si", 0.6168, 0.2066, 0.1145], ["O", 0.2066, 0.673, 0.2343], ["Si", 0.1576, 0.2887, 0.966], ["O", 0.2178, 0.5332, 0.4008], ["N", 0.107, 0.0193, 0.6716], ["Si", 0.0707, 0.3532, 0.6219], ["O", 0.6425, 0.8911, 0.3201], ["O", 0.4725, 0.4638, 0.6058], ["O", 0.5679, 0.4404, 0.954], ["N", 0.1136, 0.0308, 0.0989], ["O", 0.0522, 0.4412, 0.5091], ["O", 0.0107, 0.5898, 0.3555], ["Si", 0.9462, 0.5277, 0.2496], ["O", 0.3069, 0.7863, 0.87], ["N", 0.1314, 0.7501, 0.0469], ["N", 0.6972, 0.8999, 0.017], ["O", 0.095, 0.2615, 0.0915], ["O", 0.8925, 0.9548, 0.0677], ["Si", 0.0693, 0.0972, 0.5595], ["Zr", 0.7087, 0.7004, 0.34], ["Zr", 0.1355, 0.0348, 0.2733], ["O", 0.211, 0.451, 0.1776], ["Zr", 0.7551, 0.9426, 0.1826], ["N", 0.6249, 0.5267, 0.3491], ["O", 0.7632, 0.3533, 0.8765], ["O", 0.6865, 0.3177, 0.1484], ["N", 0.4799, 0.9063, 0.818], ["Zr", 0.4884, 0.4599, 0.4072], ["O", 0.3025, 0.0846, 0.2707], ["Zr", 0.1855, 0.908, 0.9921], ["Si", 0.6693, 0.2349, 0.4715], ["Zr", 0.4204, 0.2046, 0.3006], ["O", 0.3918, 0.5347, 0.2771], ["N", 0.829, 0.7872, 0.2582], ["O", 0.6399, 0.4495, 0.7416], ["O", 0.8765, 0.7738, 0.912], ["O", 0.8155, 0.5623, 0.2725], ["Zr", 0.3343, 0.6969, 0.3502], ["Si", 0.2802, 0.4546, 0.2939], ["O", 0.5272, 0.6865, 0.6712], ["Zr", 0.5834, 0.8491, 0.6875], ["O", 0.4503, 0.7805, 0.2728], ["Si", 0.7832, 0.0197, 0.7368], ["O", 0.947, 0.8121, 0.4745], ["O", 0.9404, 0.3529, 0.6635], ["N", 0.1086, 0.4237, 0.9473], ["O", 0.6614, 0.0935, 0.1752], ["Zr", 0.7419, 0.4019, 0.2877], ["O", 0.586, 0.1766, 0.9748], ["N", 0.7558, 0.5874, 0.8739], ["N", 0.1037, 0.6693, 0.5582], ["Zr", 0.168, 0.8611, 0.5681], ["Si", 0.5969, 0.984, 0.4219], ["O", 0.2968, 0.2931, 0.9708], ["O", 0.4906, 0.0447, 0.359], ["Si", 0.1246, 0.4836, 0.8227], ["O", 0.4848, 0.2461, 0.146], ["N", 0.6331, 0.2812, 0.6059], ["O", 0.813, 0.1505, 0.7152], ["O", 0.2539, 0.8815, 0.1825], ["Si", 0.8069, 0.6992, 0.8137], ["Si", 0.2465, 0.6906, 0.7921], ["Zr", 0.1434, 0.5684, 0.0675], ["Si", 0.547, 0.3688, 0.6813], ["Si", 0.0956, 0.5642, 0.4587], ["Si", 0.9328, 0.8464, 0.3365], ["N", 0.8146, 0.9423, 0.606], ["N", 0.695, 0.0875, 0.4575], ["N", 0.267, 0.0074, 0.8569], ["Zr", 0.963, 0.2817, 0.4252], ["Si", 0.1411, 0.0556, 0.8097], ["O", 0.1621, 0.4011, 0.7122], ["N", 0.1033, 0.1828, 0.8782], ["Zr", 0.9961, 0.0972, 0.0023], ["N", 0.0574, 0.8634, 0.2754], ["N", 0.9385, 0.3828, 0.2599], ["O", 0.9299, 0.1178, 0.5182], ["O", 0.062, 0.9649, 0.8874], ["N", 0.7871, 0.3001, 0.4255], ["Si", 0.8284, 0.8954, 0.9565], ["O", 0.7156, 0.7899, 0.7632], ["O", 0.32, 0.6234, 0.6924], ["O", 0.1302, 0.7537, 0.7512], ["O", 0.3078, 0.868, 0.6621], ["Zr", 0.4086, 0.9374, 0.2272], ["O", 0.8977, 0.1966, 0.1102], ["O", 0.5656, 0.2811, 0.386], ["Zr", 0.4617, 0.3104, 0.9476], ["Zr", 0.7854, 0.3146, 0.713], ["O", 0.1175, 0.0062, 0.4589], ["O", 0.4623, 0.973, 0.0761], ["O", 0.8681, 0.9768, 0.3606], ["O", 0.5576, 0.9153, 0.5314], ["N", 0.8985, 0.7163, 0.6852]]}, "notes_on_the_results": {"known_limit": "Against 12 measured cases on GaN and SiC, ten of this method's conduction edges were within about 0.8 eV, as often high as low. MgO's was about 3 eV too low, and that of an oxide of Al and Ti 1.5 eV too high. So a change in the barrier for electrons between insulators was no better than predicting none. "}, "run_times": ["r²SCAN and HSE06 on the channel's crystal in our DFT code (8 atoms): 8 s on 16 vCPUs (Intel Xeon).", "melt, quench and vibrations of the glass with PET-MAD, 6 runs (115 atoms): 2,678 to 3,221 s each on 4 vCPUs (AMD EPYC).", "r²SCAN relaxation of the glass in our DFT code, 6 runs (115 atoms): 115 to 345 s each on 16 vCPUs (AMD EPYC).", "levels of the glass in our DFT code, once with HSE06 and twice with dielectric-dependent PBE0, 6 runs (115 atoms): 220 to 554 s each on 16 vCPUs (AMD EPYC, Intel Xeon).", "melt and quench of the insulator on the channel with PET-MAD, 10 runs (288 atoms): 676 to 1,697 s each on 16 vCPUs (AMD EPYC, Intel Xeon).", "r²SCAN relaxation of the stack in our DFT code, 10 runs (384 atoms): 185 to 578 s each on 16 vCPUs (AMD EPYC, Intel Xeon)."]}